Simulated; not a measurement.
{"formula": "YMg2Ni9", "space_group": "R-3m", "property": "Bader charges", "method": {"name": "r²SCAN, with Bader's analysis of the density", "program": "our DFT code", "known_error": "In our tests on over 100 crystals, our DFT code's and VASP's mean charges of an element differed by 0.01 e in the median, and by about 0.3 e at most, in perchlorates, where our DFT code's match a calculation with all the electrons."}, "notes": ["Sites are numbered by element in the order of the structure's list, and are given only where an element's atoms differ by 0.05 e or more.", "A Bader charge is not an oxidation state: in a salt it's usually smaller, and in an alloy it also counts how the atoms share the space.", "Our own script averages the atoms' charges, and gives any maximum of the density on a bond between two like atoms of a non-metal or metalloid to those atoms.", "Electrons between the atoms, as in an electride, count as an atom's unless the density has a maximum there."], "caution": "The crystal's structure or ground state is in some doubt; see the notes after the results.", "values": {"mean_charges_e": {"Y": 1.71, "Mg": 1.59, "Ni": -0.54}, "charges_of_unlike_sites_e": {"Ni1": -0.75, "Ni2": -0.34, "Ni3": -0.58}, "mean_basin_volumes_Å3": {"Y": 13.8, "Mg": 5.7, "Ni": 14.5}}, "structure": {"cell": {"a": 4.809, "c": 23.393}, "sites": [["Y", "3a", 0, 0, 0], ["Mg", "6c", 0, 0, 0.144], ["Ni", "3b", 0, 0, 0.5], ["Ni", "6c", 0, 0, 0.3337], ["Ni", "18h", 0.1654, 0.8346, 0.2492]], "relaxed_in": "r²SCAN", "starting_structure": "a calculated one from the Materials Cloud three-dimensional crystals database, as copied in the data set Massive Atomic Diversity"}, "ground_state": {"method": "r²SCAN", "program": "our DFT code", "energy_above_hull_meV_per_atom": 0, "magnetic_order": "ferromagnetic"}, "notes_on_the_results": {"notes": ["The remaining notes are on the crystal's structure and ground state.", "DFT often gives a metal weak moments that the real one lacks, so this one's may not be real."]}, "run_times": {"this_property": ["Our DFT code, r²SCAN single point with Bader charges (12 atoms, 784 k-points, spin-polarised): 38 s on 16 vCPUs (AMD EPYC)."]}}